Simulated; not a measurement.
{"formula": "Sr3CrSn2O9", "space_group": "C2/m", "property": "effective masses", "method": {"name": "r²SCAN+U without spin–orbit coupling or phonons, as the bare bands' conductivity masses, averaged over each edge's carriers at 300 K", "program": "The DFT code and BoltzTraP2 26.3.1"}, "notes": ["A carrier's mass is the harmonic mean over directions.", "The distance to the next band is the least at one k-point, among the states within 0.1 eV of the edge.", "The moments are held in their order, which a real crystal may have lost at 300 K. Another order, even of nearly the same energy, can halve or double a heavy mass.", "Values are capped at 50 mₑ. A heavier mass is only rough, and the interpolation's noise can make it far too light.", "These masses can depend strongly on the U, and with the same U two codes differed by a quarter in one of our tests. Real carriers in such a crystal may hop as small polarons, which are left out.", "The remaining notes are on the crystal's structure and ground state.", "r²SCAN+U can choose the wrong magnetic order, or give one to a crystal that really has none.", "With a U, an order of the d orbitals can distort a crystal far more than it really does."], "caution": "Some of these results are doubtful; see the notes after them.", "structure": {"cell": {"a": 9.8, "b": 5.604, "c": 6.901, "beta": 90.45}, "sites": [["Sr", "2a", 0, 0, 0], ["Sr", "4i", 0.3328, 0, 0.6644], ["Cr", "2c", 0, 0, 0.5], ["Sn", "4i", 0.3351, 0, 0.1737], ["O", "2b", 0, 0.5, 0], ["O", "4e", 0.25, 0.25, 0], ["O", "4i", 0.174, 0, 0.3551], ["O", "8j", 0.0699, 0.2394, 0.6663]], "relaxed_in": "r²SCAN+U (U = 1 eV on Cr)", "starting_structure": "a calculated one from the Alexandria database"}, "values": {"electron_mass_mₑ": 3.2, "electron_masses_by_direction_mₑ": {"along b": 1.1, "at 2° from the normal to the ab plane": 40, "at 2° from a": "over 50"}, "electron_density_of_states_mass_mₑ": 6.2, "effective_density_of_conduction_states_at_300_K_per_cm3": 3.9e+20, "distance_to_the_next_conduction_band_of_its_spin_eV": 1.49, "hole_mass_mₑ": 6.9, "hole_masses_by_direction_mₑ": {"along b": 5.0, "at 3° from c": 6.1, "at 3° from the normal to the bc plane": 14}, "hole_density_of_states_mass_mₑ": 5.4, "effective_density_of_valence_states_at_300_K_per_cm3": 3.1e+20, "distance_to_the_next_valence_band_of_its_spin_eV": 0.02}, "ground_state": {"method": "r²SCAN+U", "program": "dft", "energy_above_hull_meV_per_atom": 53, "magnetic_order": "antiferromagnetic"}, "notes_on_the_results": {"notes": ["Electrons: 1.09 mₑ along b, 40.5 at 2° from the normal to the ab plane and 1100 at 2° from a, with a harmonic mean of 3.17. Their density-of-states mass, with all bands and valleys, is 6.22 mₑ. At the edge's own wavevector, the next band of its spin lies 1.51 eV higher. Among the states within 0.1 eV of the edge, that vertical distance falls to about 1.49 eV.", "The gap of these bands, 0.83 eV, is well under HSE06's, 2.38, but HSE06 can overstate the gaps of such compounds, so either may be the nearer.", "The magnetic cell is twice as large as the crystal's primitive cell. That folds the bands, so the next band can be the same one, brought from another wavevector.", "The remaining notes are on the crystal's structure and ground state.", "The crystal's relaxation began in space group P-3m1 with 15 atoms in the primitive cell, and didn't keep that symmetry.", "In our tests on oxides of tetravalent or pentavalent Cr, so narrow a gap in r²SCAN with a U was typically a quarter of HSE06's. So it may be several times too narrow, though the only one that we could set against measurement was too wide."], "on_the_method": {"known_error": "We have no test on magnets or on bands as narrow as its electrons' and holes', whose masses depend strongly on the functional and the U, and whose real carriers often hop as small polarons."}}, "run_times": {"this_property": ["r²SCAN+U single point with band energies, 5 runs (30 atoms, 120 k-points, spin-polarised): from 39 s (bands at 46 k-points) to 2.7 min (bands at 320 k-points) on 16 vCPUs (AMD EPYC), summing to 10 min.", "BoltzTraP2, band interpolation and Boltzmann transport (30 atoms, 12 bands, 545 irreducible k-points): 7 s on 4 vCPUs (AMD EPYC).", "Together these used 2.7 vCPU-hours."]}}